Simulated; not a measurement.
{"formula": "GdMgCu", "space_group": "P-62m", "property": "electric field gradients and quadrupole couplings", "method": {"name": "r²SCAN", "program": "dft", "known_error": "In our tests on 74 crystals, none a known magnet or with a U, 83 quadrupole couplings lay typically 10% from the measured ones, but small ones can be far off, and in four salts with nearly degenerate d orbitals Fe's Mössbauer splittings were mostly 1.6 to 3 times too large."}, "notes": ["The gradients are for atoms at rest. Vzz is the tensor's principal value of largest size. A coupling is the size of eQVzz/h, for the isotope's tabulated quadrupole moment Q (Stone, IAEA, INDC(NDS)-0833, 2021). A site's number counts its element's sites in the structure's order.", "Spin–orbit coupling is left out, which can move the gradients at and beside Gd. In our tests it moved some heavy elements' by next to nothing, and Bi's in Bi₂Se₃ by over half.", "The gradient at Gd is less sure than the known error says: in our tests on three metals, Gd's was 0.4 to 1.6 times the measured one.", "The gradients are those of the magnetic state, whose order, uneven filling of the orbitals or slight distortion can give a site a gradient or an asymmetry that the structure's symmetry forbids. Where it makes a site's atoms differ, the largest is given. An NQR line leaves out the hyperfine field of that order, which would split it.", "The remaining notes are on the crystal's structure and ground state.", "r²SCAN can choose the wrong magnetic order in a metal."], "caution": "Some of these results are doubtful; see the notes after them.", "structure": {"cell": {"a": 7.402, "c": 4.114}, "sites": [["Gd", "3f", 0.4101, 0, 0], ["Mg", "3g", 0.7579, 0, 0.5], ["Cu", "1a", 0, 0, 0], ["Cu", "2d", "1/3", "2/3", 0.5]], "relaxed_in": "r²SCAN", "starting_structure": "a calculated one from the Open Quantum Materials Database"}, "values": {"sites": {"Gd": {"Vzz_1e21_V_per_m2": 5.5, "asymmetry": 0.16, "isotope": "155Gd", "quadrupole_coupling_size_MHz": 169, "highest_NQR_line_MHz": 84.8}, "Mg": {"Vzz_1e21_V_per_m2": -0.38, "asymmetry": 0.42, "isotope": "25Mg", "quadrupole_coupling_size_MHz": 1.8, "highest_NQR_line_MHz": 0.524}, "Cu1": {"Vzz_1e21_V_per_m2": -0.48, "asymmetry": 0.0, "Vzz_axis": "along c", "isotope": "63Cu", "quadrupole_coupling_size_MHz": 2.54, "highest_NQR_line_MHz": 1.27}, "Cu2": {"Vzz_1e21_V_per_m2": 2.06, "asymmetry": 0.0, "Vzz_axis": "along c", "isotope": "63Cu", "quadrupole_coupling_size_MHz": 10.9, "highest_NQR_line_MHz": 5.47}}}, "ground_state": {"method": "r²SCAN", "program": "dft", "energy_above_hull_meV_per_atom": 4, "magnetic_order": "ferromagnetic"}, "notes_on_the_results": {"notes": ["At Cu1, a coarser mesh of k-points changes the gradient by 22%.", "By Löwdin's projections, Cu1's d orbitals hold 9.79 electrons, and dxy + dx²−y² − (dxz + dyz)/2 − dz² is −0.03, with z along the axis of Vzz; Cu2's d orbitals hold 9.73 electrons, and dxy + dx²−y² − (dxz + dyz)/2 − dz² is +0.01, with z along the axis of Vzz. These counts move charge from anions to cations, so they compare only between sites with like neighbours, and to about 0.03 electron. A positive imbalance makes Vzz more positive, but uneven p orbitals, which aren't counted, often outweigh it.", "At Gd and Mg, a coarser mesh of k-points may change the gradient by up to a quarter, or by 0.04 × 10²¹ V/m² where it is small."]}, "run_times": {"this_property": ["r²SCAN single point with electric field gradients, 2 runs (9 atoms, spin-polarised): 53 s (1,296 k-points) and 3.5 min (2,420 k-points) on 16 vCPUs.", "r²SCAN single point (9 atoms, 576 k-points, spin-polarised): 4.9 min on 4 vCPUs (Intel Xeon).", "Together these used 89 vCPU-minutes."]}}